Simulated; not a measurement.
{"formula": "CaFe2PN", "space_group": "Cmcm", "property": "Bader charges", "method": {"name": "r²SCAN, with Bader's analysis of the density", "program": "our DFT code", "known_error": "In our tests on over 100 crystals, our DFT code's and VASP's mean charges of an element differed by 0.01 e in the median, and by about 0.3 e at most, in perchlorates, where our DFT code's match a calculation with all the electrons."}, "notes": ["A Bader charge is not an oxidation state: in a salt it's usually smaller, and in an alloy it also counts how the atoms share the space.", "Our own script averages the atoms' charges, and gives any maximum of the density on a bond between two like atoms of a non-metal or metalloid to those atoms.", "Electrons between the atoms, as in an electride, count as an atom's unless the density has a maximum there.", "The remaining notes are on the crystal's structure and ground state.", "r²SCAN can give a metal moments that are too large, or that the real one lacks, and can choose the wrong order.", "r²SCAN puts the magnetic metals Cr, Fe and Co too low in energy beside many of their compounds, so this crystal's energy above the hull may be too high."], "caution": "The crystal's structure or ground state is in some doubt; see the notes after the results.", "values": {"mean_charges_e": {"Ca": 1.44, "Fe": 0.64, "P": -1.18, "N": -1.55}, "mean_basin_volumes_Å3": {"Ca": 11.6, "Fe": 11.2, "P": 18.8, "N": 13.6}}, "structure": {"cell": {"a": 3.543, "b": 10.793, "c": 6.945}, "sites": [["Ca", "4c", 0, 0.4623, 0.25], ["Fe", "8f", 0, 0.166, 0.051], ["P", "4c", 0, 0.7346, 0.25], ["N", "4a", 0, 0, 0]], "relaxed_in": "r²SCAN", "starting_structure": "a calculated one from the Alexandria database"}, "ground_state": {"method": "r²SCAN", "program": "our DFT code", "energy_above_hull_meV_per_atom": 5, "magnetic_order": "antiferromagnetic"}, "notes_on_the_results": {"notes": ["The remaining notes are on the crystal's structure and ground state.", "The ground state's bands, in r²SCAN, touch or overlap only slightly, and that functional can close a real gap."]}, "run_times": {"this_property": ["Our DFT code, r²SCAN single point with Bader charges (20 atoms, 336 k-points, spin-polarised): 72 s on 16 vCPUs (AMD EPYC)."]}}